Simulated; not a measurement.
{"formula": "NbPdAl2", "space_group": "P4/mmm", "property": "plasma frequency and Fermi velocity", "method": {"name": "r²SCAN", "program": "The DFT code and BoltzTraP2 26.3.1", "known_error": "In our tests on 28 metals, its plasma frequencies missed the measured ones by 13% in the median and were mostly too high, most of all in the magnets Fe and FeSn, at 1.7 and 2.6 times the measured."}, "notes": ["BoltzTraP2 interpolated the bands from 315 irreducible k-points. The sums over the Fermi surface are at 300 K, without spin–orbit coupling. The plasma frequency is Drude's, unscreened. All electrons are taken to have one mean free path λ, which isn't calculated. Correlations that make electrons heavier are left out."], "values": {"plasma_frequency_eV": 4.44, "rms_fermi_velocity_1e5_m_per_s": 5.75, "resistivity_times_mean_free_path_1e-16_ohm_m2": 15.2, "lowest_plasma_frequency_eV": 4.25, "highest_plasma_frequency_eV": 4.53, "resistivity_times_mean_free_path_along_best_axis_1e-16_ohm_m2": 15.0, "resistivity_times_mean_free_path_along_worst_axis_1e-16_ohm_m2": 15.6}, "structure": {"cell": {"a": 2.905, "c": 7.309}, "sites": [["Nb", "1a", 0, 0, 0], ["Pd", "1b", 0, 0, 0.5], ["Al", "2h", 0.5, 0.5, 0.2758]], "relaxed_in": "r²SCAN", "starting_structure": "a calculated one from the Alexandria database"}, "ground_state": {"method": "r²SCAN", "program": "dft", "energy_above_hull_meV_per_atom": 70, "magnetic_order": "none"}, "notes_on_the_results": {"notes": ["The plasma frequency is 4.53 eV in the ab plane and 4.25 along c, with a root mean square of 4.44. On their own k-mesh, these sums have 0.35 states per eV and atom at the Fermi level.", "The resistivity times λ is 15.0 × 10⁻¹⁶ Ω m² in the ab plane and 15.6 along c, with a harmonic mean of 15.2."]}, "run_times": {"this_property": ["r²SCAN single point with band energies, 3 runs (4 atoms, 726 k-points): from 6 s (bands at 126 k-points) to 10 s (bands at 320 k-points) on 4 vCPUs, summing to 22 s.", "BoltzTraP2, band interpolation and Boltzmann transport, 2 runs (4 atoms, 4 bands): 9 s (126 irreducible k-points) and 9 s (315 irreducible k-points) on 4 vCPUs (Intel Xeon).", "Together these used 2.7 vCPU-minutes."]}}